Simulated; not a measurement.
{"formula": "BiRhS", "space_group": "P2_13", "property": "point defect", "of": {"defect": "Cl on S's site"}, "method": {"name": "DD-RSH-CAM supercell at one k-point, with the atoms held where r²SCAN left them after a search in PBEsol, and corrected for its size", "program": "VASP 6.6.1, with our DFT code for the band gap and the permittivities, and pydefect 0.10.1 for the correction", "known_error": "Seventeen donors' levels were 0.19 eV from measured ones on average, but the six deeper than 0.1 eV were 0.4 off and the worst 1.7."}, "notes": ["Charges from +1 to −1 were calculated, in a supercell of 48 atoms whose images lie 10.7 Å apart. There, at one mean-value k-point, away from Γ, VASP relaxed eight defect structures with PBEsol, and then, with r²SCAN, the best at each charge that the defect held. A relaxation stops, often at its first step in the second functional, once it is predicted to gain under 4 meV more in the first or 8 meV in the second, and that gain is counted. One that runs out of steps may have up to 50 meV left. The size correction (after Kumagai and Oba) uses a static permittivity of 32.", "Only the nearest neighbours are listed, so longer bonds may be left out.", "A shallow level's depth isn't the hybrid's own, since the model takes its mass and permittivity from the study in r²SCAN.", "The remaining notes are on the crystal's structure and ground state.", "Without spin–orbit coupling, the gap in r²SCAN of a compound of Pb, Bi or Po can be far wider than the real one, as it is in PbTe and Bi₂Te₃.", "With spin–orbit coupling a gap in r²SCAN is usually too narrow, so it needn't be nearer the real one than the gap without."], "caution": "Some of these results are doubtful; see the notes after them.", "structure": {"cell": {"a": 6.183}, "sites": [["Bi", "4a", 0.3723, 0.3723, 0.3723], ["Rh", "4a", 0.0205, 0.0205, 0.0205], ["S", "4a", 0.6185, 0.6185, 0.6185]], "relaxed_in": "r²SCAN", "starting_structure": "a calculated one from the Materials Project"}, "values": {"host_band_gap_eV": 0.76, "stable_charges": [1, 0], "further_charges_may_be_stable": true, "transition_levels": [{"charges": "+1/0", "above_valence_band_eV": 0.76, "below_conduction_band_eV": 0.0, "kind": "shallow donor"}]}, "ground_state": {"method": "r²SCAN", "program": "our DFT code", "energy_above_hull_meV_per_atom": 0, "magnetic_order": "none"}, "notes_on_the_results": {"notes": ["VASP then ran DD-RSH-CAM on two of the defect's structures and on the perfect cell, with the atoms held. Those are the states that were stable in r²SCAN or might become so, and the hybrid hasn't tested any other charge. The valence-band top is the perfect cell's highest level, moved by r²SCAN's step from its k-point to the true top, and the gap of 0.8 eV is DD-RSH-CAM's by our DFT code. These values leave out spin–orbit coupling, which narrows the ground state's gap by 0.14 eV. DD-RSH-CAM's share of exact exchange falls from 100% at short range to 4% at long range, which is the inverse of the crystal's electronic permittivity, and is half way between at 0.4 Å. Where a band edge is made of d levels whose shell isn't full, DD-RSH-CAM's gap can be far too wide: by 1 to 3 eV in the monoxides from MnO to NiO (Liu et al., 2020, J. Phys.: Condens. Matter 32, 015502). In our tests it is 0.7 eV too wide in TiO₂, whose shell is empty, and in LiCoO₂, whose cobalt has no moment, it is 6.5 eV where HSE06 gives 4.2.", "As the Fermi level rises through the gap, the defect's charge goes from +1 to 0. (+1/0) is shallow: no deeper state of its electron was found, and a hydrogen-like model with a calculated band mass of 0.66 free-electron masses binds it by under 0.01 eV. No negative state was found to be stable in the gap.", "Counting from the valence-band top, the study from r²SCAN's energies, in HSE06's gap of 0.9 eV, has (+1/0) shallow, under 0.01 eV from the conduction-band bottom by a hydrogen-like model.", "At a charge of +1, it has 3 Rh at 2.53 to 2.59 Å and 1 Bi at 2.79 Å, where S had 3 Rh at 2.47 Å and 1 Bi at 2.64 Å.", "In DD-RSH-CAM some of the charge is in a band at a charge of 0, so that state is left out.", "This method can miss carriers that trap themselves on low-spin Co in its oxides, so it may miss one on Rh here, and a shallow level may in truth be deep. At a charge of −1 the extra electrons spread widely from each of the search's usual starting structures that settled in PBEsol, whose conduction band lies too low. So four distorted starting structures were relaxed again at a k-point where that band lies 0.15 eV higher. None gave a settled structure with those electrons localised in the gap. A DX centre isn't ruled out.", "These further numbers aren't settled. A state at a charge of 0 isn't counted, since some of the charge is in a band. If it is counted, then by DD-RSH-CAM's own states, at +1 and 0, (+1/0) lies 0.13 eV below the conduction-band bottom. The energy of so spread an electron depends on the cell. At its one k-point, the perfect crystal's lowest empty level lies 0.12 eV above the conduction-band bottom, and the electron gains up to 0.09 eV by exchange with itself."]}, "run_times": {"this_property": ["Our DFT code, r²SCAN DFPT permittivity and Born charges with their ground state (12 atoms, 5×5×5 k-mesh, further k-points of its own for the field's response): 20 s on 16 vCPUs (AMD EPYC).", "Our DFT code, RPA@r²SCAN dielectric matrix at one q-point with its ground state (12 atoms, 4 k-points, 986 empty bands, 150 eV screening cutoff): 17 s on 16 vCPUs (AMD EPYC).", "Our DFT code, DD-RSH-CAM single point, 2 runs (12 atoms, 54 k-points): 40 to 45 s each on 16 vCPUs (AMD EPYC).", "Our DFT code, DD-RSH-CAM's screened stand-in single point with band energies (12 atoms, 54 k-points, bands at 4 k-points): 80 s on 16 vCPUs (AMD EPYC).", "Our DFT code, HSE06 single point with band energies (12 atoms, 54 k-points, bands at 4 k-points): 71 s on 16 vCPUs (AMD EPYC).", "Our DFT code, HSE06 single point (12 atoms, 54 k-points): 29 s on 16 vCPUs (AMD EPYC).", "Our DFT code, r²SCAN single point with band energies (12 atoms, 5×5×5 k-mesh, bands at 4 k-points): 12 s on 4 vCPUs (AMD EPYC).", "Our DFT code, r²SCAN DFPT Γ-point phonons, permittivity and Born charges with their ground state (12 atoms, 5×5×5 k-mesh, further k-points of its own for the field's response): 50 s on 16 vCPUs (AMD EPYC).", "pydefect, finite-size charge corrections, 8 runs: 2 s each on 4 vCPUs, summing to 16 s.", "Its runs, timed or not, include those on the perfect crystal, and the semilocal search for the defect's structures."]}}